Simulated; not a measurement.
{"formula": "ZnMn2O4", "space_group": "I4_1/amd", "property": "vacancy", "of": {"defect": "Zn vacancy", "charge": 0}, "method": {"name": "r²SCAN+U (U = 1.7 eV on Mn) supercell, relaxed in a fixed cell", "program": "dft", "known_error": ""}, "notes": ["It is in an antiferromagnetic supercell of 84 atoms that repeats every 10.1 Å.", "In the compound the chemical potential of Zn is at most its element's, and wherever it is lower, the vacancy costs less by as much.", "Only the neutral defect was calculated, though in a crystal with a gap a charged one may cost less.", "The remaining notes are on the crystal's structure and ground state.", "In our tests on oxides, the gap in r²SCAN with a U missed measured ones by 0.5 eV on average, and was about as often too wide as too narrow.", "r²SCAN+U can choose the wrong magnetic order, or give one to a crystal that really has none."], "caution": "The crystal's structure or ground state is in some doubt; see the notes after the results.", "values": {"formation_energy_with_its_atom_put_in_its_element_eV": 3.84, "element_as": "hcp Zn (space group P6_3/mmc)", "change_of_net_moment_muB": 2.0}, "structure": {"origin_choice": 2, "cell": {"a": 5.721, "c": 9.265}, "sites": [["Zn", "4a", 0, 0.75, 0.125], ["Mn", "8d", 0, 0, 0.5], ["O", "16h", 0, 0.0237, 0.2546]], "relaxed_in": "r²SCAN+U (U = 1.7 eV on Mn)", "starting_structure": "a measured one from the Crystallography Open Database"}, "ground_state": {"method": "r²SCAN+U", "program": "dft", "energy_above_hull_meV_per_atom": 0, "magnetic_order": "antiferromagnetic"}, "notes_on_the_results": {"notes": ["Relaxing moves the nearest atoms: 4 O by 0.13 to 0.31 Å outwards. The only distance that shortens by 0.4 Å or more, to under 3.6 Å, is Mn–O, from 2.28 to 1.88 Å.", "The crystal's gap in r²SCAN+U is 1.48 eV, and the vacancy leaves no level deep in it, and no free electrons or holes. Its empty levels lie down to about 0.2 eV under the conduction band, and its filled levels lie up to about 0.2 eV above the valence band.", "If Zn's charge in the crystal is +2, as was assumed, its vacancy leaves two holes. A U can hold them on single atoms, so relaxations were started with them on chosen atoms, and with none chosen. In the lowest, they go mainly to 2 Mn at 3.8 Å from the empty site. The moment within those atoms' spheres is 2.6 μB, against 3.3 in the crystal. Of the four starts, two ended in that state. The start on 2 Mn at 3.4 Å ended with them on 2 Mn at 3.4 Å, 0.64 eV higher, and with a net moment of 0.0 μB in the cell against the lowest's 2.0. The start on 1 Mn at 3.4 Å and 1 Mn at 5.3 Å ended with them on 2 Mn at 3.8 Å, 0.03 eV higher. No start put a lone hole on a single anion. Other placements may be lower.", "A learned potential (PET-OMat) gave DFT its first guess. It also pushed the atoms around this vacancy to look for other minima, and the lowest that it reached in that way led DFT to a higher form. Two further starting structures for DFT had a new bond between two of the vacancy's anions. Those gave no clearly lower form. Also relaxed: the same site from a pushed guess, 0.30 eV higher (its largest move is Zn's 1.89 Å and its shortest new contact is O–Zn at 2.05 Å).", "The remaining notes are on the crystal's structure and ground state.", "In its magnetic order, a distortion strains the crystal by up to 0.4%, which is averaged out in the structure that is given."]}, "run_times": {"this_property": ["The learned potential PET-OMat, relaxations of a supercell with a vacancy (83 atoms, 1 defect position): 56 s on 16 vCPUs (AMD EPYC).", "r²SCAN+U relaxation in a fixed cell, 16 runs (8 k-points, spin-polarised): from 72 s (84 atoms, 5 steps) to 4.8 min (83 atoms, 12 steps) on 16 vCPUs (AMD EPYC), summing to 56 min.", "r²SCAN+U single point (14 atoms, 48 k-points, spin-polarised): 12 s on 4 vCPUs (AMD EPYC).", "r²SCAN+U single point, 2 runs (spin-polarised): 13 s (14 atoms, 162 k-points) and 2.5 min (83 atoms, 3×3×3 k-mesh) on 16 vCPUs (AMD EPYC).", "Together these used 16 vCPU-hours.", "Its runs, timed or not, include those on the perfect crystal, but not any shared ones behind its element's energy."]}}